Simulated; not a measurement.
{"material": "amorphous Ge₉Te₅₃S₃₈", "family": "selector and phase-change alloys", "design": {"base": "Te", "second": "S", "second_percent": 38, "third": "Ge", "third_percent": 9, "fourth": null, "fourth_percent": 0}, "nominal_atomic_percent": {"Ge": 9.0, "S": 38.0, "Te": 53.0}, "method": "One cell of this glass, which learned potentials quenched from the melt and DFT then relaxed. One cell's values scatter about the glass's. The melts were cooled under a load, which was chosen to bring six trial glasses near their measured densities. So fast a quench leaves more disorder than a real glass has, and the composition may really crystallise or unmix. VASP then calculated the cells in r²SCAN+rVV10 at one k-point, without spin. A cell counts as relaxed if no force is over 0.15 eV/Å. A learned potential proposes how the ions follow a strain or a field, and directions in which it slides are pinned. That can leave one cell's modulus a fifth too high. The moduli are Voigt's averages, an upper bound. Neighbours are counted within 0.4 Å of the sum of their covalent radii but not across four-membered rings, and their means are over the atoms. The mean bond length averages each kind of bond's median. The formation energy is from the elements' crystals and molecules, whose runs had their own cutoff and k-meshes, with no correction. The electrons' responses are plain r²SCAN's. The spectrum is of independent electrons on a finer mesh, with the empty bands raised by HSE06's shift. Tauc's line is fitted where α is 100,000 to 400,000 per cm. The index is at 1550 nm, from that spectrum alone. The index leaves out the defects' absorption, below the Tauc gap or under 0.25 eV in r²SCAN. A nearly gapless cell's index can be a fifth from the others'.", "check_against_measurements": {"summary": "Against measurements on chalcogenide films and glasses, this method's mean error, and its root-mean-square error in a change, were: density 3% low and 4% (32 cases, and 1 with no value); Young's modulus 14% low and 20% (32 cases); index 7% high and 11% (18 cases); dielectric constant κ 4% high and 24% (8 cases, and 2 with no value); Tauc gap 22% low and 29% (27 cases). Over amorphous materials of all sorts, they were 1% high and 2% for 50 bond lengths, and 1% high and 13% for 53 coordination numbers. Between like materials the Tauc gap did no better than predicting no change. There were too few cases to judge dielectric constant κ. No formation energy or thermal conductivity was compared.", "properties": {"density": {"bar": "met", "least_change_taken_as_resolved": "10%"}, "Young's modulus": {"bar": "missed, with an error in a change of 20%, against a bar of 13% and 44% for predicting no change", "least_change_taken_as_resolved": "22%"}, "refractive index": {"bar": "missed, with an error in a change of 11%, against a bar of 3.5% and 22% for predicting no change", "least_change_taken_as_resolved": "13%"}, "mean bond length": {"bar": "missed, with an error in a change of 2.7% among films, against a bar of 2% and 22% for predicting no change", "least_change_taken_as_resolved": "4%"}, "mean coordination number": {"bar": "missed, with an error in a change of 13% (15% among films), against a bar of 10% and 69% for predicting no change", "least_change_taken_as_resolved": "17%"}}, "failed": {"Tauc gap, between like materials": "an error in a change of 29%, against a bar of 9% and 24% for predicting no change"}}, "atoms_in_the_cell": {"Ge": 9, "S": 38, "Te": 53}, "density_g_per_cm3": 4.594, "youngs_modulus_gpa": 18.942, "mean_coordination": 2.32, "mean_bond_length_angstrom": 2.519, "formation_energy_ev_per_atom": 0.021, "refractive_index": 4.236, "tauc_gap_ev": 0.71, "bulk_modulus_gpa": 16.095, "shear_modulus_gpa": 7.264, "hse06_gap_between_levels_at_gamma_ev": 0.292, "failures": ["It gave no response to a field. Its gap in r²SCAN is under 0.25 eV, which is too narrow for a finite field."], "structure_from_the_learned_potential": {"cubic_cell_side_angstrom": 14.581, "positions_angstrom": {"Ge": [[12.337, 7.431, 5.614], [4.567, 6.093, 4.802], [2.91, 8.803, 3.491], [14.129, 4.614, 4.799], [5.451, 7.025, 1.797], [14.446, 3.4, 7.993], [0.887, 11.556, 2.757], [11.344, 3.034, 6.316], [0.97, 8.902, 0.499]], "S": [[0.703, 13.736, 3.148], [12.817, 6.156, 3.854], [6.46, 3.345, 1.483], [6.672, 6.694, 5.096], [12.43, 14.007, 7.044], [12.761, 13.55, 5.084], [3.865, 13.138, 6.533], [13.513, 8.439, 14.464], [1.39, 11.115, 0.632], [4.845, 9.087, 2.409], [14.227, 14.443, 13.95], [4.135, 5.491, 2.7], [1.255, 4.05, 3.575], [1.294, 7.779, 2.399], [0.164, 5.283, 6.815], [12.268, 2.833, 8.33], [5.217, 6.889, 14.12], [3.164, 7.733, 5.417], [4.404, 1.715, 4.592], [10.737, 8.698, 4.688], [13.379, 12.623, 8.233], [0.633, 3.762, 9.996], [1.259, 3.496, 0.095], [1.076, 1.872, 6.899], [12.94, 2.699, 4.796], [10.435, 13.232, 10.241], [2.15, 8.058, 13.329], [11.408, 6.41, 7.376], [4.124, 8.533, 13.552], [14.113, 8.584, 6.257], [11.822, 13.285, 1.286], [10.003, 1.322, 5.718], [13.535, 10.533, 3.29], [3.245, 9.936, 10.312], [5.245, 3.837, 7.301], [4.645, 12.379, 0.267], [2.49, 10.884, 4.157], [3.715, 4.476, 6.141]], "Te": [[8.31, 12.96, 13.791], [0.771, 6.943, 9.841], [6.894, 11.274, 11.017], [7.764, 6.219, 11.126], [0.494, 0.484, 11.664], [5.111, 1.701, 0.197], [7.169, 6.317, 8.46], [14.287, 2.983, 1.86], [12.529, 1.579, 14.291], [1.459, 9.419, 8.788], [7.727, 13.498, 5.275], [13.499, 11.005, 5.693], [4.911, 11.082, 6.927], [14.541, 5.039, 13.31], [4.729, 14.381, 3.11], [4.499, 13.79, 12.765], [3.385, 5.91, 9.933], [4.898, 8.219, 9.528], [10.297, 13.077, 3.096], [12.463, 10.905, 0.422], [8.12, 9.066, 7.74], [6.675, 11.043, 4.783], [13.224, 2.97, 11.891], [7.833, 6.492, 2.718], [7.518, 1.363, 10.962], [10.173, 4.909, 10.705], [9.097, 8.865, 13.623], [10.144, 9.623, 1.427], [1.32, 12.751, 7.362], [12.203, 8.559, 9.544], [1.9, 0.503, 8.743], [11.482, 11.619, 12.44], [4.488, 1.767, 10.706], [6.108, 1.635, 6.459], [8.417, 2.577, 4.407], [8.568, 2.998, 0.32], [8.13, 14.149, 1.678], [11.598, 5.385, 0.026], [10.4, 3.253, 2.367], [6.563, 10.912, 14.516], [9.231, 9.822, 10.105], [11.853, 6.72, 11.998], [9.315, 13.366, 8.024], [8.116, 2.864, 8.747], [9.739, 5.061, 6.131], [2.364, 0.23, 1.748], [2.15, 12.813, 11.59], [10.591, 10.369, 6.404], [4.457, 3.575, 12.721], [8.796, 6.037, 14.432], [6.647, 12.962, 8.868], [13.562, 10.441, 11.034], [10.319, 0.726, 11.49]]}}, "structure_relaxed_by_dft": {"cubic_cell_side_angstrom": 14.614, "positions_angstrom": {"Ge": [[12.415, 7.392, 5.588], [4.564, 6.228, 4.794], [2.882, 8.886, 3.438], [14.262, 4.565, 4.912], [5.438, 7.073, 1.758], [14.519, 3.456, 8.15], [0.846, 11.659, 2.703], [11.445, 3.001, 6.366], [0.992, 8.985, 0.432]], "S": [[0.638, 13.851, 2.988], [12.965, 6.07, 3.877], [6.464, 3.278, 1.242], [6.593, 7.077, 5.013], [12.45, 14.104, 6.92], [12.772, 13.579, 4.981], [3.914, 13.135, 6.968], [13.578, 8.513, 14.358], [1.336, 11.204, 0.576], [4.814, 9.151, 2.325], [14.237, 14.395, 13.982], [4.151, 5.529, 2.707], [1.369, 3.974, 3.712], [1.269, 7.854, 2.333], [0.208, 5.318, 6.923], [12.327, 2.84, 8.413], [5.19, 6.864, 14.114], [3.068, 7.812, 5.369], [4.296, 1.741, 4.816], [10.826, 8.651, 4.61], [13.347, 12.694, 8.115], [0.574, 3.917, 10.175], [1.31, 3.421, 0.203], [1.282, 2.022, 7.106], [13.112, 2.631, 4.939], [10.591, 13.324, 10.139], [2.211, 8.182, 13.305], [11.462, 6.413, 7.359], [4.214, 8.563, 13.507], [14.177, 8.622, 6.182], [11.629, 13.277, 1.285], [10.093, 1.289, 5.718], [13.53, 10.603, 3.219], [3.397, 9.954, 10.256], [5.414, 4.06, 7.321], [4.535, 12.344, 14.592], [2.461, 10.988, 4.102], [3.806, 4.679, 6.263]], "Te": [[8.304, 13.166, 14.028], [0.71, 7.017, 10.013], [7.119, 11.219, 11.077], [7.738, 6.268, 10.977], [0.305, 0.483, 11.675], [5.173, 1.502, 0.073], [7.368, 6.432, 8.293], [14.419, 2.886, 2.012], [12.576, 1.498, 14.494], [1.451, 9.517, 8.938], [7.546, 13.676, 5.357], [13.528, 11.019, 5.644], [5.006, 11.067, 7.069], [0.044, 4.992, 13.514], [4.523, 14.297, 3.645], [4.387, 13.756, 12.538], [3.271, 5.867, 10.05], [4.769, 8.087, 9.291], [10.281, 13.03, 3.206], [12.411, 10.872, 0.426], [8.17, 9.143, 7.705], [6.632, 11.132, 4.803], [13.169, 2.986, 12.163], [7.833, 6.595, 2.7], [7.489, 1.271, 10.959], [10.171, 4.963, 10.776], [9.086, 8.756, 13.643], [10.065, 9.633, 1.422], [1.287, 12.766, 7.308], [12.424, 8.527, 9.502], [1.896, 0.438, 8.831], [11.528, 11.61, 12.449], [4.405, 1.789, 10.528], [6.05, 1.691, 6.761], [8.55, 2.58, 4.412], [8.601, 2.655, 0.271], [7.848, 13.964, 2.065], [11.566, 5.531, 0.091], [10.337, 3.344, 2.32], [6.564, 11.053, 14.419], [9.456, 9.808, 10.05], [11.892, 6.741, 12.032], [9.449, 13.431, 7.981], [8.174, 2.671, 8.689], [9.848, 5.029, 6.056], [2.535, 0.189, 1.747], [1.969, 12.8, 11.517], [10.709, 10.35, 6.289], [4.276, 3.367, 12.738], [8.807, 6.049, 14.462], [6.811, 12.961, 8.935], [13.653, 10.507, 11.07], [10.287, 0.7, 11.472]]}}, "run_times": ["melt and quench on a learned NEP in LAMMPS, and an anneal on PET-MAD-S 1.6, 6 runs (100 atoms): 1,146 to 1,179 s each on 4 vCPUs (AMD EPYC).", "r²SCAN+rVV10 relaxation in VASP, 6 runs (100 atoms): 976 to 2,310 s each on 16 vCPUs (AMD EPYC, Intel Xeon).", "a step, with no result, 3 runs: 107 to 161 s each on 16 vCPUs (AMD EPYC, Intel Xeon).", "r²SCAN+rVV10 elastic constants in VASP, 5 runs (100 atoms): 1,197 to 1,926 s each on 16 vCPUs (AMD EPYC, Intel Xeon).", "HSE06 levels in VASP, 3 runs (100 atoms): 233 to 400 s each on 16 vCPUs (AMD EPYC, Intel Xeon).", "r²SCAN optical spectrum in VASP, 3 runs (100 atoms): 458 to 1,597 s each on 16 vCPUs (AMD EPYC, Intel Xeon)."]}